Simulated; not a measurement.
{"material": "Mo(110) on MgF₂(101) (rutile structure)", "family": "metal films on oxides and halides", "design": {"metal": "Mo(110)", "substrate": "MgF2(101)"}, "interface": "Mo(110) on MgF₂(101) (rutile structure)", "metal_structure": "bcc", "model": "A clean film on a clean face, at 0 K. It is strained to a common cell with at least six of its atoms to a layer, and never to a smaller one or a multiple of that, even where the two lattices match, so it usually meets the face at many different sites. The work of adhesion is the work to part them, or twice the metal's surface energy if that is less. The contact angle follows from it by the Young–Dupré equation.", "method": "r²SCAN+rVV10 with PAW at 450 eV, in the DFT code. The learned potential PET-MAD searched for the face's reconstruction and the film's placing, and DFT relaxed the lowest that it found, with the ceramic's lower half held and the film's outer layers rigid. There is no dipole correction. Each material's crystal and surface energy, and an insulator's band edges, were calculated once beforehand, and aren't among this design's timed runs.", "check_against_measurements": {"summary": "The work of adhesion was compared with published wetting, mostly read at second hand (Harding 1970, Ogino 1973, Li 1992, Gladkikh 2015, and others). Nearly all is of liquid drops, whose works were divided by 0.78, the median ratio of the liquids' measured tensions to the calculated surface energies. On 46 pairs, changes were 0.73 J/m² off, against 0.84 for predicting none, but changes of substrate alone were no better than predicting none, and Fe, Co and Ni on silica came out about 1 J/m² too low. So the least change is supported only for a change of metal. A single contact angle, fitted to all pairs, does better, at 0.60. Pairs that reacted in the laboratory were left out, though some are allowed here, such as Ti on MgO. The angle was not scored, and the height and the barrier are unchecked. Three pairs that were found later, on Y₂O₃ and BaTiO₃, were missed by 0.4 to 0.6 J/m², and leave those figures nearly as they are. Only 16 of the listed crystals were compared, so the rest are unchecked, as are films of Sb, Bi and compounds.", "properties": {"work of adhesion": {"bar": "missed, with an error in a change of 0.73 J/m² where at most 0.45 was allowed, and 73% of signs right where 80% were needed", "least_change_taken_as_resolved": "0.8 J/m²"}}, "failed": {"a work of adhesion's change between two substrates": "an error in a change of 0.68 J/m², against a bar of 0.45 and 0.60 for predicting no change"}}, "work_of_adhesion_J_per_m2": 0.82, "work_to_part_J_per_m2": 0.82, "work_to_part_before_sides_relax_J_per_m2": 1.2, "work_to_part_by_PET_MAD_J_per_m2": 0.47, "given_back_as_sides_relax_J_per_m2": {"film": 0.13, "ceramic": 0.25}, "contact_angle_degrees": 139, "metal_surface_energy_J_per_m2": 3.37, "ceramic_surface_energy_mean_of_both_faces_J_per_m2": 1.01, "first_layer_above_highest_ceramic_atom_angstrom": 2.07, "first_layer_to_nearest_ceramic_atom": {"Mo–F": {"least_angstrom": 2.26, "mean_angstrom": 2.64, "film_atoms": 11, "film_atoms_near_the_least": 7, "near_means_within_angstrom": 0.35}, "Mo–Mg": {"least_angstrom": 3.12, "mean_angstrom": 3.31, "film_atoms": 11, "film_atoms_near_the_least": 9, "near_means_within_angstrom": 0.35}}, "in_the_top_angstrom_of_a_cell_of_the_bare_face": "2 F and 2 Mg", "area_angstrom2": 76.2, "film_principal_strains": [0.0582, -0.0632], "angle_as_laid_between_film_shortest_in_plane_bond_and_face_shortest_repeat_degrees": 11.3, "k_mesh": [5, 2, 1], "electron_barrier_with_HSE06_edges_eV": 3.06, "ceramic_HSE06_gap_on_its_mesh_eV": 9.54, "barrier_range_over_the_middle_atoms_eV": 0.3, "barrier_definition": "The bulk's HSE06 conduction edge, lined up on the electrostatic potential at the slab's middle atoms, less the slab's r²SCAN+rVV10 Fermi level. The range is the span of those atoms' line-ups. That span is between single sites of a thin, relaxed slab, and isn't the mean's error. In 173 test designs the innermost atoms alone moved the mean by at most about 0.25 eV.", "bulk_HSE06_and_r2SCAN_edges_seconds_on_16_CPUs": 7, "structure_relaxed_by_PET_MAD": {"cell_angstrom": [[-5.516, 0.0, 0.0], [0.0, -13.813, 0.0], [0.0, 0.0, 28.988]], "elements": ["F", "F", "F", "F", "F", "F", "Mg", "Mg", "Mg", "Mg", "Mg", "Mg", "F", "F", "F", "F", "F", "F", "F", "F", "F", "F", "F", "F", "Mg", "Mg", "Mg", "Mg", "Mg", "Mg", "F", "F", "F", "F", "F", "F", "F", "F", "F", "F", "F", "F", "Mg", "Mg", "Mg", "Mg", "Mg", "Mg", "F", "F", "F", "F", "F", "F", "F", "F", "F", "F", "F", "F", "Mg", "Mg", "Mg", "Mg", "Mg", "Mg", "F", "F", "F", "F", "F", "F", "Mo", "Mo", "Mo", "Mo", "Mo", "Mo", "Mo", "Mo", "Mo", "Mo", "Mo", "Mo", "Mo", "Mo", "Mo", "Mo", "Mo", "Mo", "Mo", "Mo", "Mo", "Mo", "Mo", "Mo", "Mo", "Mo", "Mo", "Mo", "Mo", "Mo", "Mo", "Mo", "Mo", "Mo", "Mo", "Mo", "Mo", "Mo", "Mo", "Mo", "Mo", "Mo", "Mo", "Mo"], "positions_angstrom": [[-4.519, -5.987, 5.502], [-4.519, -1.383, 5.502], [-4.519, -10.591, 5.502], [-1.76, -5.523, 5.5], [-1.76, -0.919, 5.5], [-1.76, -10.127, 5.5], [-0.538, -6.774, 6.284], [-0.538, -2.17, 6.284], [-0.538, -11.379, 6.284], [-3.295, -9.343, 6.286], [-3.295, -4.739, 6.286], [-3.295, -0.135, 6.286], [-2.177, -7.807, 6.948], [-2.177, -3.202, 6.948], [-2.177, -12.411, 6.948], [-4.936, -8.308, 6.948], [-4.936, -3.704, 6.948], [-4.936, -12.913, 6.948], [-0.666, -6.0, 8.078], [-0.666, -1.396, 8.078], [-0.666, -10.604, 8.078], [-3.423, -5.511, 8.079], [-3.423, -0.907, 8.079], [-3.423, -10.116, 8.079], [-2.265, -6.935, 8.786], [-2.265, -2.331, 8.786], [-2.265, -11.539, 8.786], [-5.024, -9.181, 8.784], [-5.024, -4.577, 8.784], [-5.024, -13.785, 8.784], [-3.857, -7.815, 9.56], [-3.857, -3.21, 9.56], [-3.857, -12.419, 9.56], [-1.098, -8.3, 9.56], [-1.098, -3.696, 9.56], [-1.098, -12.904, 9.56], [-2.335, -6.034, 10.594], [-2.331, -1.404, 10.586], [-2.316, -10.619, 10.583], [-5.097, -5.508, 10.598], [-5.073, -0.88, 10.585], [-5.086, -10.094, 10.583], [-3.95, -6.935, 11.32], [-3.946, -2.294, 11.323], [-3.923, -11.502, 11.307], [-1.177, -9.213, 11.334], [-1.201, -4.612, 11.312], [-1.158, 0.013, 11.305], [-0.024, -7.828, 12.165], [-0.037, -3.206, 12.09], [0.036, -12.419, 12.134], [-2.76, -8.307, 12.142], [-2.822, -3.726, 12.087], [-2.732, -12.886, 12.117], [-4.013, -6.058, 13.124], [-4.034, -1.412, 13.197], [-4.0, -10.511, 13.066], [-1.295, -5.479, 13.158], [-1.253, -0.968, 13.045], [-1.25, -10.158, 13.166], [-0.132, -6.858, 13.914], [-0.182, -2.358, 13.872], [0.016, -11.469, 13.9], [-2.84, -9.209, 13.929], [-2.969, -4.609, 13.86], [-2.773, -13.838, 13.841], [-1.65, -7.831, 14.621], [-1.932, -3.092, 14.538], [-1.286, -12.72, 14.599], [-4.399, -8.218, 14.748], [-4.678, -3.886, 14.53], [-4.092, -12.663, 14.592], [-7.173, -8.328, 16.826], [-4.51, -6.962, 16.832], [-7.446, -5.727, 16.874], [-6.885, -10.753, 16.865], [-4.291, -9.604, 16.784], [-6.412, -13.38, 16.721], [-3.853, -12.019, 16.744], [-5.65, -15.738, 17.026], [-8.715, -14.617, 16.98], [-4.969, -18.382, 16.698], [-7.936, -17.078, 16.748], [-8.636, -7.665, 18.982], [-6.088, -6.41, 18.983], [-3.59, -5.134, 18.983], [-8.206, -10.182, 18.994], [-5.649, -8.933, 18.975], [-7.688, -12.684, 19.011], [-5.198, -11.453, 18.973], [-7.163, -15.2, 19.064], [-4.659, -13.914, 19.055], [-6.607, -17.725, 19.03], [-4.127, -16.489, 19.053], [-7.152, -8.296, 21.266], [-4.645, -7.04, 21.266], [-7.654, -5.784, 21.266], [-6.651, -10.807, 21.266], [-4.143, -9.552, 21.266], [-6.149, -13.319, 21.266], [-3.642, -12.063, 21.266], [-5.648, -15.83, 21.266], [-8.657, -14.574, 21.266], [-5.146, -18.342, 21.266], [-8.155, -17.086, 21.266], [-8.656, -7.668, 23.488], [-6.149, -6.412, 23.488], [-3.642, -5.157, 23.488], [-8.155, -10.18, 23.488], [-5.648, -8.924, 23.488], [-7.654, -12.691, 23.488], [-5.146, -11.435, 23.488], [-7.152, -15.202, 23.488], [-4.645, -13.947, 23.488], [-6.651, -17.714, 23.488], [-4.143, -16.458, 23.488]]}, "structure_relaxed_by_DFT": {"cell_angstrom": [[-5.516, 0.0, 0.0], [0.0, -13.813, 0.0], [0.0, 0.0, 28.988]], "elements": ["F", "F", "F", "F", "F", "F", "Mg", "Mg", "Mg", "Mg", "Mg", "Mg", "F", "F", "F", "F", "F", "F", "F", "F", "F", "F", "F", "F", "Mg", "Mg", "Mg", "Mg", "Mg", "Mg", "F", "F", "F", "F", "F", "F", "F", "F", "F", "F", "F", "F", "Mg", "Mg", "Mg", "Mg", "Mg", "Mg", "F", "F", "F", "F", "F", "F", "F", "F", "F", "F", "F", "F", "Mg", "Mg", "Mg", "Mg", "Mg", "Mg", "F", "F", "F", "F", "F", "F", "Mo", "Mo", "Mo", "Mo", "Mo", "Mo", "Mo", "Mo", "Mo", "Mo", "Mo", "Mo", "Mo", "Mo", "Mo", "Mo", "Mo", "Mo", "Mo", "Mo", "Mo", "Mo", "Mo", "Mo", "Mo", "Mo", "Mo", "Mo", "Mo", "Mo", "Mo", "Mo", "Mo", "Mo", "Mo", "Mo", "Mo", "Mo", "Mo", "Mo", "Mo", "Mo", "Mo", "Mo"], "positions_angstrom": [[-4.519, -5.987, 5.502], [-4.519, -1.383, 5.502], [-4.519, -10.591, 5.502], [-1.76, -5.523, 5.5], [-1.76, -0.919, 5.5], [-1.76, -10.127, 5.5], [-0.538, -6.774, 6.284], [-0.538, -2.17, 6.284], [-0.538, -11.379, 6.284], [-3.295, -9.343, 6.286], [-3.295, -4.739, 6.286], [-3.295, -0.135, 6.286], [-2.177, -7.807, 6.948], [-2.177, -3.202, 6.948], [-2.177, -12.411, 6.948], [-4.936, -8.308, 6.948], [-4.936, -3.704, 6.948], [-4.936, -12.913, 6.948], [-0.666, -6.0, 8.078], [-0.666, -1.396, 8.078], [-0.666, -10.604, 8.078], [-3.423, -5.511, 8.079], [-3.423, -0.907, 8.079], [-3.423, -10.116, 8.079], [-2.265, -6.935, 8.786], [-2.265, -2.331, 8.786], [-2.265, -11.539, 8.786], [-5.024, -9.181, 8.784], [-5.024, -4.577, 8.784], [-5.024, -13.785, 8.784], [-3.857, -7.815, 9.56], [-3.857, -3.21, 9.56], [-3.857, -12.419, 9.56], [-1.098, -8.3, 9.56], [-1.098, -3.696, 9.56], [-1.098, -12.904, 9.56], [-2.336, -6.031, 10.569], [-2.339, -1.402, 10.561], [-2.318, -10.619, 10.56], [-5.102, -5.517, 10.573], [-5.077, -0.888, 10.562], [-5.084, -10.108, 10.554], [-3.942, -6.931, 11.326], [-3.944, -2.293, 11.343], [-3.91, -11.509, 11.325], [-1.166, -9.23, 11.34], [-1.198, -4.617, 11.326], [-1.155, 0.002, 11.322], [-0.017, -7.84, 12.134], [-0.043, -3.211, 12.071], [0.04, -12.421, 12.103], [-2.75, -8.308, 12.104], [-2.836, -3.755, 12.055], [-2.727, -12.894, 12.117], [-4.022, -6.079, 13.106], [-4.045, -1.414, 13.165], [-4.037, -10.475, 13.028], [-1.301, -5.506, 13.127], [-1.27, -1.002, 13.01], [-1.276, -10.18, 13.125], [-0.139, -6.879, 13.89], [-0.197, -2.367, 13.876], [0.009, -11.464, 13.872], [-2.852, -9.212, 13.882], [-2.97, -4.634, 13.843], [-2.769, -13.876, 13.868], [-1.631, -7.894, 14.592], [-1.983, -3.103, 14.498], [-1.214, -12.777, 14.567], [-4.387, -8.223, 14.747], [-4.709, -3.945, 14.502], [-4.025, -12.574, 14.557], [-7.171, -8.288, 16.829], [-4.55, -6.958, 16.844], [-7.502, -5.717, 16.885], [-6.806, -10.773, 16.87], [-4.271, -9.572, 16.782], [-6.33, -13.35, 16.714], [-3.773, -12.025, 16.731], [-5.638, -15.744, 16.966], [-8.682, -14.59, 16.964], [-5.031, -18.326, 16.677], [-8.003, -17.058, 16.748], [-8.641, -7.655, 19.004], [-6.105, -6.388, 19.005], [-3.632, -5.123, 18.998], [-8.208, -10.17, 18.999], [-5.666, -8.903, 18.997], [-7.678, -12.672, 19.025], [-5.172, -11.432, 18.98], [-7.161, -15.182, 19.05], [-4.673, -13.913, 19.049], [-6.638, -17.702, 19.023], [-4.127, -16.465, 19.044], [-7.159, -8.279, 21.256], [-4.651, -7.023, 21.256], [-7.66, -5.767, 21.256], [-6.657, -10.79, 21.256], [-4.15, -9.534, 21.256], [-6.156, -13.302, 21.256], [-3.648, -12.046, 21.256], [-5.654, -15.813, 21.256], [-8.663, -14.557, 21.256], [-5.153, -18.324, 21.256], [-8.162, -17.069, 21.256], [-8.663, -7.651, 23.478], [-6.156, -6.395, 23.478], [-3.648, -5.139, 23.478], [-8.162, -10.162, 23.478], [-5.654, -8.906, 23.478], [-7.66, -12.674, 23.478], [-5.153, -11.418, 23.478], [-7.159, -15.185, 23.478], [-4.651, -13.929, 23.478], [-6.657, -17.696, 23.478], [-4.15, -16.441, 23.478]]}, "run_times": ["search of a film's placings with PET-MAD (116 atoms): 84 s on 16 vCPUs (Intel Xeon).", "r²SCAN+rVV10 relaxation of a slab, 5 runs (44 to 116 atoms): 36 to 262 s each on 16 vCPUs (AMD EPYC).", "r²SCAN+rVV10 levels of a slab (116 atoms): 55 s on 16 vCPUs (AMD EPYC)."]}